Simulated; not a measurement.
{"formula": "BaAu2SnSeS3", "space_group": "P1", "property": "Seebeck coefficient against doping and temperature", "of": {"carriers": "electrons"}, "method": {"name": "Boltzmann equation at a constant relaxation time, on HSE06's bands with spin–orbit coupling, as our own script fitted them to its levels and r²SCAN's", "program": "The DFT code and BoltzTraP2 26.3.1", "known_error": "In our tests on 16 doped crystals with gaps under 1 eV in r²SCAN, it missed 66 measured coefficients by 20 μV/K in the median, and nine in ten by under 70."}, "notes": ["BoltzTraP2 interpolated the bands from 359 k-points that symmetry leaves distinct, and misses further points near the edges by about 2 meV.", "Each mass is that of one parabolic band with as many electrons and the same conductivity or Seebeck coefficient.", "The values without an axis are for grains of all orientations side by side. In so low a symmetry the axes are the conductivity's principal ones, which are found anew at each doping and temperature.", "While one sign of carrier conducts, the coefficient depends on how the relaxation time changes with energy, and not on its length. The second set of values has scattering in proportion to the density of states, which in doped crystals missed measurements by more, nearly always falling short, and sometimes had the wrong sign.", "Doping only moves the Fermi level in the static crystal's bands, which is crude at 10²¹ per cm³. Phonon drag and polarons are left out, and whether the crystal can be so doped or so heated isn't calculated."], "caution": "Some of these results are doubtful; see the notes after them.", "values": {"net_doping_per_cm3": [1e+18, 1e+19, 1e+20, 1e+21], "seebeck_coefficient_microvolt_per_K": {"300 K": [-375, -187, -57, -47], "600 K": [-471, -278, -122, -71], "900 K": [-552, -357, -187, -89]}, "seebeck_coefficient_with_scattering_by_density_of_states_microvolt_per_K": {"300 K": [-324, -141, -20, 51], "600 K": [-409, -215, -48, 64], "900 K": [-469, -272, -92, 45]}, "seebeck_coefficient_by_axis_microvolt_per_K": {"best conducting": {"300 K": [-376, -188, -57, -49], "600 K": [-473, -279, -123, -74], "900 K": [-554, -359, -189, -92]}, "second": {"300 K": [-373, -185, -55, -46], "600 K": [-468, -274, -123, -70], "900 K": [-551, -357, -190, -87]}, "third": {"300 K": [-374, -186, -58, -46], "600 K": [-473, -280, -118, -69], "900 K": [-549, -353, -180, -85]}}, "conductivity_over_relaxation_time_1e18_per_ohm_m_s": {"300 K": [0.068, 0.67, 5.7, 27], "600 K": [0.061, 0.6, 5.0, 23], "900 K": [0.047, 0.46, 3.9, 19]}, "conductivity_over_relaxation_time_by_axis_1e18_per_ohm_m_s": {"best conducting": {"300 K": [0.088, 0.87, 7.5, 36], "600 K": [0.079, 0.78, 6.6, 31], "900 K": [0.061, 0.6, 5.1, 25]}, "second": {"300 K": [0.061, 0.6, 4.9, 25], "600 K": [0.054, 0.52, 4.4, 21], "900 K": [0.04, 0.4, 3.4, 17]}, "third": {"300 K": [0.056, 0.55, 4.7, 20], "600 K": [0.05, 0.49, 4.2, 17], "900 K": [0.039, 0.38, 3.2, 14]}}, "undoped_seebeck_coefficient_microvolt_per_K": {"900 K": 5}, "undoped_seebeck_coefficient_with_scattering_by_density_of_states_microvolt_per_K": {"900 K": -194}, "undoped_seebeck_coefficient_by_axis_microvolt_per_K": {"best conducting": {"900 K": 304}, "second": {"900 K": 65}, "third": {"900 K": -470}}, "undoped_conductivity_over_relaxation_time_1e18_per_ohm_m_s": {"900 K": 0.00056}, "undoped_conductivity_over_relaxation_time_by_axis_1e18_per_ohm_m_s": {"best conducting": {"900 K": 0.00068}, "second": {"900 K": 0.0005}, "third": {"900 K": 0.00049}}, "undoped_carriers_of_each_sign_per_cm3": {"900 K": 6000000000000000.0}, "fermi_level_above_the_conduction_band_bottom_eV": {"300 K": [-0.05, 0.02, 0.18, 0.42], "600 K": [-0.15, -0.03, 0.15, 0.39], "900 K": [-0.3, -0.12, 0.09, 0.34]}, "conductivity_mass_in_electron_masses": {"300 K": [0.41, 0.42, 0.49, 1.1], "600 K": [0.46, 0.47, 0.56, 1.2], "900 K": [0.6, 0.61, 0.73, 1.5]}, "seebeck_mass_in_electron_masses": {"300 K": [0.4, 0.4, 0.41, 1.6], "600 K": [0.42, 0.43, 0.49, 1.2], "900 K": [0.52, 0.53, 0.62, 1.0]}, "highest_power_factor_over_relaxation_time_1e10_W_per_m_K2_s": {"300 K": 6.0, "600 K": 12, "900 K": 17}, "doping_at_that_power_factor_per_cm3": {"300 K": 1e+21, "600 K": 8e+20, "900 K": 5e+20}, "seebeck_coefficient_at_that_power_factor_microvolt_per_K": {"300 K": -47, "600 K": -77, "900 K": -114}, "with_a_coefficient_of_at_least_100_microvolt_per_K": {"highest_power_factor_over_relaxation_time_1e10_W_per_m_K2_s": {"300 K": 2.5, "600 K": 8.1}, "doping_at_that_power_factor_per_cm3": {"300 K": 2e+19, "600 K": 2e+20}, "seebeck_coefficient_at_that_power_factor_microvolt_per_K": {"300 K": -138, "600 K": -100}}, "gap_of_these_bands_eV": 1.42}, "structure": {"cell": {"a": 6.552, "b": 6.53, "c": 6.57, "alpha": 119.42, "beta": 102.71, "gamma": 105.9}, "sites": [["Ba", "1a", 0, 0, 0], ["Au", "1a", 0.3228, 0.504, 0.8239], ["Au", "1a", 0.6934, 0.4989, 0.1655], ["Sn", "1a", 0.5023, 0.0072, 0.497], ["Se", "1a", 0.5038, 0.6004, 0.4594], ["S", "1a", 0.1531, 0.0456, 0.5383], ["S", "1a", 0.496, 0.9617, 0.1053], ["S", "1a", 0.8568, 0.3851, 0.8709]], "relaxed_in": "r²SCAN+rVV10", "starting_structure": "a calculated one from the Open Quantum Materials Database"}, "ground_state": {"method": "r²SCAN+rVV10", "program": "dft", "energy_above_hull_meV_per_atom": 32, "magnetic_order": "none"}, "notes_on_the_results": {"notes": ["The bands are r²SCAN's, corrected by a fit to HSE06's own levels at 44 k-points. Near the edges the fit misses a point that is left out of it by about 5 meV, on average.", "The bands have a gap of 1.42 eV, against a gap of 0.97 eV in r²SCAN with spin–orbit coupling.", "Within 0.3 eV of their bottom, the conduction bands have minima at Γ (one valley) and at the zone-boundary point k = (0.5, −0.5, 0.5) (one valley, 0.26 eV higher). Here k is in the reciprocal axes of the conventional cell. Valleys with a barrier of under 15 meV between them count as one.", "The undoped values hang on the gap, and the coefficient above all on the assumption that electrons and holes have the same relaxation time. At 900 K the two sets disagree even in its sign, so the bands alone don't settle it. At 900 K they hold only for a perfect crystal, since a real one's defects can outnumber so few carriers. At 300 and 600 K the gap is too wide for the sums to give them.", "The highest power factor is sought among the dopings of 10¹⁷ to 10²¹ per cm³ that give the coefficient the carriers' own sign, and leave the Fermi level within 0.5 eV of the gap. At 300 K it is still rising at one of those limits. At 300 and 600 K its coefficient is under 100 μV/K in size, so the carriers' own conduction of heat would leave a poor thermoelectric.", "The remaining notes are on the crystal's structure and ground state.", "At its size, the gap in r²SCAN+rVV10 is typically 20 to 40% too narrow, by our tests, and can be under half the real one."]}, "run_times": {"this_property": ["r²SCAN single point (8 atoms, 4×4×4 k-mesh): 16 s on 4 vCPUs (AMD EPYC).", "r²SCAN single point (8 atoms, 6×6×6 k-mesh): 22 s on 16 vCPUs (AMD EPYC).", "r²SCAN single point with band energies (8 atoms, 4×4×4 k-mesh, bands at 228 k-points): 24 s on 16 vCPUs (AMD EPYC).", "r²SCAN single point with band energies (8 atoms, 4×4×4 k-mesh, bands at 44 k-points): 22 s on 4 vCPUs (AMD EPYC).", "r²SCAN+SOC single point with band energies, 5 runs (8 atoms, 4×4×4 k-mesh): from 25 s (bands at 124 k-points) to 1.8 min (bands at 149 k-points) on 16 vCPUs, summing to 4.7 min.", "Gaussian-process model of a hybrid's correction to the bands, 3 runs: 1 to 2 s each on 4 vCPUs (Intel Xeon), summing to 4 s.", "HSE06+SOC single point with band energies, 2 runs (8 atoms, 3×3×3 k-mesh, light settings): 78 s (bands at 18 k-points) and 2.6 min (bands at 12 k-points) on 16 vCPUs.", "BoltzTraP2, band interpolation and Boltzmann transport (8 atoms, 6 bands, 359 irreducible k-points): 11 s on 4 vCPUs (Intel Xeon).", "BoltzTraP2, band interpolation and search for valleys (8 atoms, 6 bands, 359 irreducible k-points): 7 s on 4 vCPUs (Intel Xeon).", "Together these used 2.6 vCPU-hours."]}}